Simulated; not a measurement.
{"formula": "Ge3SiO8", "space_group": "P3_221", "property": "lattice thermal conductivity", "of": {"temperature_K": 300}, "method": {"name": "the phonons' Boltzmann equation with three-phonon, four-phonon and isotope scattering, and wave-like tunnelling between branches, on forces from r²SCAN", "program": "The DFT code, phono3py 4.13 and FourPhonon 1.3, with our own scripts for the force constants", "known_error": "In our test of r²SCAN near 300 K on 44 crystals that are bonded in three dimensions, it lay typically 13% above single crystals' measured values and 50% above polycrystals', and one in ten was off by a factor of 2."}, "notes": ["The conductivity is the ordered model's. Scattering by disorder is left out, so the disordered alloy's may be several times lower, above all where it mixes unlike masses.", "The conductivity is a mean over directions, for the perfect lattice as it is at 0 K, whether or not that survives to this temperature.", "The force constants were fitted to the forces in 48 randomly displaced supercells, with Born charges found by perturbation theory with r²SCAN.", "The strongest bonds set the cubic forces' share, which says little of a loosely held atom.", "The carriers' medians are weighted by the heat that each mode carries, and that of the free path needn't be the product of the other two. These medians follow whichever modes still carry the heat, so more scattering can raise them.", "The carriers' speed along a direction is only its part that way, and the figures that name no direction are of the mean.", "Branches are counted from the lowest at each wavevector.", "The phonons' mesh has 175 wavevectors, and a listed mode's share of the heat is that of all its equivalent wavevectors together. The modes nearest Γ also stand for the longer waves that the mesh misses, so their shares, and those of the lowest frequencies, depend on the mesh. The four-phonon rates are sampled at random, so the lifetime and share of a mode that is scattered mostly that way can be far off.", "Tunnelling between branches is in the conductivity, and is left out of the shares of the heat and of the medians. Tunnelling isn't calculated again for any figure in grains, with one isotope or without four-phonon scattering.", "The grains' walls are taken to scatter every phonon.", "Wavevectors q are in the reciprocal axes of the conventional cell.", "The remaining notes are on the crystal's structure and ground state.", "The gap in r²SCAN is typically 20 to 30% too narrow, by our tests."], "structure": {"cell": {"a": 9.944, "c": 5.6}, "sites": [["Ge", "3a", 0.2703, 0, "2/3"], ["Ge", "6c", 0.2274, 0.73, 0.0142], ["Si", "3a", 0.7774, 0, "2/3"], ["O", "6c", 0.0523, 0.7101, 0.109], ["O", "6c", 0.0579, 0.1987, 0.0944], ["O", "6c", 0.1476, 0.4494, 0.4339], ["O", "6c", 0.1943, 0.5485, 0.9233]], "relaxed_in": "r²SCAN", "starting_structure": "an ordered model of a disordered alloy, made by putting other elements into a structure from the Materials Project or the Crystallography Open Database and relaxing it with the learned potential PET-OMat"}, "values": {"conductivity_W_per_m_K": 5.3, "conductivity_by_axis_W_per_m_K": {"a": 3.5, "b": 3.5, "c": 8.8}, "isotopically_pure_conductivity_W_per_m_K": 5.4, "conductivity_in_100_nm_grains_W_per_m_K": 3.4, "lattice_thermal_diffusivity_mm2_per_s": 2.5, "isochoric_heat_capacity_MJ_per_m3_K": 2.09, "heat_carriers": {"median_free_path_nm": 49, "median_speed_km_per_s": 2.8, "median_lifetime_ps": 17, "percent_of_heat_capacity_that_carries_half_the_heat": 0.66}, "heat_carriers_along_the_best_direction": {"median_speed_km_per_s": 2.4, "median_lifetime_ps": 16, "percent_of_heat_capacity_that_carries_half_the_heat": 0.42}, "heat_carriers_along_the_worst_direction": {"median_speed_km_per_s": 1.9, "median_lifetime_ps": 20, "percent_of_heat_capacity_that_carries_half_the_heat": 0.24}, "frequency_below_which_heat_is_carried_cm-1": {"50%": 49, "90%": 145}, "percent_of_heat_by_frequency_cm-1": {"0 to 40": 38, "40 to 60": 27, "60 to 80": 12, "80 to 100": 7, "100 to 120": 3, "120 to 140": 3, "140 to 160": 3, "160 to 180": 2, "180 to 200": 1, "over 200": 4}, "percent_of_heat_by_branch": {"1": 20, "2": 31, "3": 19, "4": 3, "5": 1, "6": 2, "7 to 108": 24}, "modes_that_carry_the_most_heat": [{"branch": 2, "at": "q = (1/5, 0, 0)", "equivalent_wavevectors": 6, "frequency_cm-1": 25, "speed_km_per_s": 3.2, "lifetime_ps": 70, "percent_of_heat": 7.7}, {"branch": 3, "at": "q = (0, 0, 1/7)", "equivalent_wavevectors": 2, "frequency_cm-1": 44, "speed_km_per_s": 5.0, "lifetime_ps": 48, "percent_of_heat": 5.2}, {"branch": 2, "at": "q = (1/5, 0, 1/7)", "equivalent_wavevectors": 6, "frequency_cm-1": 34, "speed_km_per_s": 3.0, "lifetime_ps": 53, "percent_of_heat": 4.8}, {"branch": 3, "at": "q = (0, 1/5, 1/7)", "equivalent_wavevectors": 6, "frequency_cm-1": 57, "speed_km_per_s": 4.7, "lifetime_ps": 20, "percent_of_heat": 4.5}, {"branch": 3, "at": "q = (1/5, 0, 0)", "equivalent_wavevectors": 6, "frequency_cm-1": 32, "speed_km_per_s": 4.1, "lifetime_ps": 23, "percent_of_heat": 4.0}, {"branch": 2, "at": "q = (0, 1/5, 1/7)", "equivalent_wavevectors": 6, "frequency_cm-1": 36, "speed_km_per_s": 3.1, "lifetime_ps": 42, "percent_of_heat": 4.0}, {"branch": 2, "at": "q = (0, 0, 1/7)", "equivalent_wavevectors": 2, "frequency_cm-1": 29, "speed_km_per_s": 3.9, "lifetime_ps": 55, "percent_of_heat": 3.8}, {"branch": 1, "at": "q = (0, 1/5, 1/7)", "equivalent_wavevectors": 6, "frequency_cm-1": 29, "speed_km_per_s": 3.1, "lifetime_ps": 35, "percent_of_heat": 3.5}], "heat_capacity_weighted_anharmonic_linewidth_percent_of_frequency": 1.6, "cubic_forces_at_classical_thermal_displacements_percent_of_harmonic": 14, "four_phonon_percent_of_heat_carrying_phonons_scattering": 24, "tunnelling_percent_of_conductivity": 10}, "ground_state": {"method": "r²SCAN", "program": "dft", "energy_above_hull_meV_per_atom": 51, "magnetic_order": "none"}, "notes_on_the_results": {"notes": ["The conductivity would be 34% higher without four-phonon scattering, and unchanged in the relaxation-time approximation.", "Our own correction for the longest sound waves, which phono3py's mesh samples poorly, gives 17% of the conductivity.", "A separate calculation of its harmonic spectrum, by frozen waves, found no imaginary mode at its own wavevectors."]}, "run_times": {"this_property": ["Drawing of randomly displaced supercells: 4 s on 4 vCPUs (Intel Xeon).", "r²SCAN single point, 52 runs: from 10 s (108 atoms, 4 k-points) to 41 s (180 atoms, 4 k-points) on 16 vCPUs (AMD EPYC), summing to 21 min.", "r²SCAN DFPT permittivity and Born charges with their ground state (36 atoms, 36 k-points, 36-point k-mesh for the density and further k-points of its own for the field's response): 45 s on 16 vCPUs (AMD EPYC).", "phono3py and FourPhonon, phonon Boltzmann transport with three-phonon scattering and randomly sampled four-phonon processes, after a fit of force constants to given forces (36 atoms, 175 three-phonon q-points): 8.4 min on 16 vCPUs (AMD EPYC).", "Together these used 8.0 vCPU-hours."]}}